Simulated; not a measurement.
{"material": "PdSi on GaAs(001)", "family": "semiconductors under one contact", "design": {"semiconductor": "GaAs", "face": "(001)", "contact": "PdSi"}, "name": "PdSi on GaAs(001)", "semiconductor": "GaAs", "semiconductor_face": "(001)", "contact": "PdSi", "contact_structure": "MnP type", "contact_space_group": "Pnma", "spin": "none, so any magnetic order is left out", "terminating_element": null, "segregated_element": null, "method": "Periodic cells of alternating semiconductor and contact, each with two interfaces and its own orientation of the contact, which takes the strain. The learned potential PET-MAD chose each cell's endings and arrangement. Our DFT code then relaxed all but the semiconductor's middle in r²SCAN (PAW, 480 eV). A barrier joins r²SCAN's Fermi level to the bulk's HSE06 band edges through the electrostatic potential in that middle, with spin–orbit coupling in the valence edge. It and the interface energy are means of the cell's two interfaces. The interface energy is against the bulk semiconductor and the strained contact, whose strain energy is the learned potential's, at the chemical potentials given, which are in the middle of any range that is left free, and against the pure element for any added atoms. That with no reservoir has each cell at the potentials that favour it least, of those that the two crystals allow. A relaxation has settled once its forces are under 0.12 eV/Å and the next step promises under 0.03 eV, or once they are under 0.35 eV/Å and two steps have gained under 0.03 eV.", "check_against_measurements": {"summary": "The calculated electron barriers were compared with 84 published values, for cleanly laid metals and a few silicides on 16 semiconductors, and their difference between two semiconductors under one contact was 0.42 eV off (root mean square), or 0.38 eV without two partly finished cases. Diamond, SiC, GaN and ZnO were then set aside, as their barriers had been 0.6 to 1.2 eV off in separate checks of changing the contact, and on the other eleven it was 0.30 eV off, against 0.58 eV for predicting none, with barriers that were 0.16 eV too low on average, and nearly 0.4 eV on ZnS, ZnTe and CdTe. The difference between two contacts on one III–V crystal was worse than predicting none, and so was that between two nitrides or other such compounds on Si or Ge. On Ge, counting a later comparison, six of the seven contacts that were calculated under 0.35 eV measure 0.49 to 0.60. The ordered alloys, InAs, GaSb, AlSb, AlP, BP, BAs, BeTe, CdSe, the polar faces of CdS, compound contacts on any of these but Si and Ge, hole barriers, interface energies and the effect of changing the face are unchecked.", "properties": {"electron barrier": {"bar": "missed, with an error in a change of 0.42 eV, against a bar of 0.40 and 1.50 for predicting no change, once two partly finished cases are counted", "least_change_taken_as_resolved": "0.45 eV"}}, "failed": {"a barrier's change between two contacts on one III–V crystal": "an error in a change of 0.22 eV, against a bar of 0.40 and 0.17 for predicting no change", "a barrier's change between two nitrides or other such compounds on Si or Ge": "an error in a change of 0.36 eV, against a bar of 0.40 and 0.26 for predicting no change"}}, "notes": ["arsenic's chemical potential is against its layers as r²SCAN relaxed them, which lie much further apart than in grey arsenic", "every interface is clean and at 0 K; the search lets the outer 3 to 4 Å of each crystal mix, which for a reactive metal can take up most or all of the contact, as that may be only 11 Å thick", "the search is short and can miss the lowest arrangement, and the barriers have no image lowering or band bending", "the k-mesh is shifted to leave out the zone's centre, so states at a band's very edge aren't sampled; a negative barrier means that the Fermi level lies in the band, and its size is rough", "VASP supplied the band edges' small steps from the k-mesh to the true extrema, and the spin–orbit shift"], "electron_barrier_eV": 0.73, "hole_barrier_eV": 0.49, "hse06_band_gap_eV": 1.23, "interface_energy_J_per_m2": 0.83, "interface_energy_with_no_reservoir_J_per_m2": 1.45, "values_are": "means over the cells", "cells_without_a_result": 0, "barrier_standard_error_eV": 0.07, "barrier_standard_error_is": "from the 0.14 eV by which such a contact's cells usually scatter", "chemical_potentials_against_the_elements_eV": {"Ga": -0.45, "As": -0.45, "Pd": -0.51, "Si": -0.51}, "cells": [{"contact_face": "(001)", "contact_strains_percent": [1.6, -1.4], "area_angstrom2": 96.5, "formula": "As42Ga50Pd51Si40", "electron_barrier_eV": 0.63, "hole_barrier_eV": 0.59, "interface_energy_J_per_m2": 0.79, "k_mesh": [6, 2, 1], "largest_force_eV_per_angstrom": 0.06, "relaxation_settled": true, "thickest_mixed_layer_angstrom": 0.4, "contact_atoms": 91, "contact_atoms_over_3.6_angstrom_from_the_semiconductors": 57, "structure_from_the_learned_potential": {"lattice_angstrom": [[4.01, 4.01, 0.0], [-12.029, 12.029, 0.0], [-1.33, 1.295, 35.545]], "species": ["Pd", "Pd", "Pd", "Pd", "Pd", "Si", "Si", "Si", "Si", "Si", "Si", "Si", "Si", "Si", "Si", "Pd", "Pd", "Pd", "Pd", "Pd", "Pd", "Pd", "Pd", "Pd", "Pd", "Ga", "Ga", "Ga", "Ga", "Ga", "Ga", "Ga", "As", "As", "As", "As", "As", "As", "Ga", "Ga", "Ga", "Ga", "Ga", "Ga", "As", "As", "As", "As", "As", "As", "Ga", "Ga", "Ga", "Ga", "Ga", "Ga", "As", "As", "As", "As", "As", "As", "Ga", "Ga", "Ga", "Ga", "Ga", "Ga", "As", "As", "As", "As", "As", "As", "Ga", "Ga", "Ga", "Ga", "Ga", "Ga", "As", "As", "As", "As", "As", "As", "Ga", "Ga", "Ga", "Ga", "Ga", "Ga", "As", "As", "As", "As", "As", "As", "Ga", "Ga", "Ga", "Ga", "Ga", "Ga", "As", "As", "As", "As", "As", "As", "Ga", "Ga", "Pd", "Ga", "Ga", "Ga", "Ga", "Ga", "Pd", "Pd", "Pd", "Pd", "Pd", "Pd", "Pd", "Pd", "Pd", "Pd", "Si", "Si", "Si", "Si", "Si", "Si", "Si", "Si", "Si", "Si", "Pd", "Pd", "Pd", "Pd", "Pd", "Pd", "Pd", "Pd", "Pd", "Pd", "Si", "Si", "Si", "Si", "Si", "Si", "Si", "Si", "Si", "Si", "Pd", "Pd", "Pd", "Pd", "Pd", "Pd", "Pd", "Pd", "Pd", "Pd", "Si", "Si", "Si", "Si", "Si", "Si", "Si", "Si", "Si", "Si", "Pd", "Pd", "Pd", "Pd", "Pd"], "cartesian_positions_angstrom": [[-4.518, 6.385, -14.431], [0.354, 1.532, -14.356], [-6.906, 8.808, -14.382], [-9.236, 11.103, -14.317], [-1.984, 3.88, -14.308], [-4.423, 8.833, -13.646], [-9.212, 13.567, -13.51], [-1.974, 6.456, -13.557], [0.496, 4.015, -13.506], [-6.788, 11.253, -13.499], [-4.147, 11.545, -12.73], [3.11, 4.231, -12.669], [-1.816, 9.099, -12.744], [-6.548, 13.864, -12.618], [0.787, 6.707, -12.545], [-3.385, 5.166, -12.156], [-10.531, 12.253, -12.03], [-5.768, 7.499, -12.1], [-0.737, 2.578, -11.981], [-8.092, 9.899, -11.951], [-8.556, 14.348, -11.351], [-3.814, 9.584, -11.406], [-1.258, 7.176, -11.33], [-6.016, 11.885, -11.279], [1.157, 4.724, -11.248], [-1.402, 4.728, -10.682], [-3.703, 7.082, -10.547], [-6.176, 9.601, -10.242], [1.18, 1.943, -10.107], [-9.541, 10.054, -9.9], [-6.06, 6.219, -9.711], [-1.327, 2.0, -9.537], [-1.959, 7.998, -8.709], [1.973, 3.86, -8.617], [-10.035, 12.059, -8.624], [-6.014, 11.956, -8.608], [-1.974, 4.023, -8.389], [-6.087, 8.149, -8.292], [-8.023, 12.06, -7.168], [-12.0, 11.936, -7.135], [-3.94, 8.049, -7.118], [-0.04, 7.984, -7.097], [0.041, 4.01, -7.05], [-4.116, 12.05, -7.021], [-8.046, 10.074, -5.677], [-8.022, 14.0, -5.673], [-4.01, 6.018, -5.709], [-4.0, 10.024, -5.657], [0.009, 1.952, -5.704], [0.014, 6.009, -5.651], [-6.015, 6.015, -4.253], [-6.015, 10.024, -4.253], [-2.005, 2.005, -4.253], [-2.005, 6.015, -4.253], [-10.024, 10.024, -4.253], [-10.024, 14.034, -4.253], [-6.015, 8.019, -2.835], [-6.015, 12.029, -2.835], [-2.005, 4.01, -2.835], [-2.005, 8.019, -2.835], [-10.024, 12.029, -2.835], [2.005, 4.01, -2.835], [-4.01, 4.01, -1.418], [-4.01, 8.019, -1.418], [0.0, 0.0, -1.418], [0.0, 4.01, -1.418], [-8.019, 8.019, -1.418], [-8.019, 12.029, -1.418], [-4.01, 6.015, 0.0], [-4.01, 10.024, 0.0], [0.0, 2.005, 0.0], [0.0, 6.015, 0.0], [-8.019, 10.024, 0.0], [-8.019, 14.034, 0.0], [-2.005, 2.005, 1.418], [-2.005, 6.015, 1.418], [-10.024, 10.024, 1.418], [2.005, 2.005, 1.418], [-6.015, 6.015, 1.418], [-6.015, 10.024, 1.418], [-2.005, 4.01, 2.835], [-2.005, 8.019, 2.835], [-10.024, 12.029, 2.835], [2.005, 4.01, 2.835], [-6.015, 8.019, 2.835], [-6.015, 12.029, 2.835], [0.0, 0.0, 4.253], [0.0, 4.01, 4.253], [-8.019, 8.019, 4.253], [-8.019, 12.029, 4.253], [-4.01, 4.01, 4.253], [-4.01, 8.019, 4.253], [-0.029, 2.004, 5.669], [0.041, 5.978, 5.671], [-8.035, 10.04, 5.653], [-8.071, 14.038, 5.695], [-3.992, 6.025, 5.684], [-4.035, 10.028, 5.706], [-10.034, 10.068, 7.05], [-6.014, 6.154, 7.083], [-1.96, 5.896, 7.073], [-6.076, 10.024, 7.112], [2.022, 5.981, 7.138], [1.921, 2.024, 7.123], [-1.705, 8.009, 8.247], [-6.016, 12.09, 8.427], [2.083, 3.986, 8.596], [-10.196, 12.0, 8.607], [-1.989, 3.948, 8.652], [-6.081, 8.082, 8.696], [-3.814, 8.204, 9.543], [-8.064, 12.722, 9.551], [-2.264, 6.278, 10.119], [0.142, 4.186, 10.031], [-8.106, 15.286, 10.178], [-0.444, 8.081, 10.416], [-3.228, 10.407, 10.489], [-5.331, 12.76, 10.718], [-9.475, 11.304, 11.254], [-6.871, 8.748, 11.365], [-2.104, 3.79, 11.31], [-4.714, 6.462, 11.405], [0.17, 1.612, 11.365], [-0.132, 5.859, 11.995], [-7.54, 13.343, 11.983], [2.111, 3.632, 12.068], [-2.626, 8.385, 12.115], [-5.008, 10.777, 12.234], [-2.569, 5.918, 12.577], [-7.464, 10.843, 12.545], [-9.931, 13.251, 12.682], [-0.236, 3.494, 12.792], [-5.015, 8.349, 12.838], [-10.129, 10.597, 13.51], [-2.877, 3.248, 13.532], [-7.672, 8.144, 13.608], [-0.542, 0.887, 13.57], [-5.304, 5.692, 13.625], [-1.318, 7.159, 14.348], [-6.292, 12.15, 14.34], [-8.598, 14.462, 14.366], [1.002, 4.848, 14.421], [-3.727, 9.608, 14.46], [-8.222, 10.083, 14.978], [-10.627, 12.486, 15.033], [-0.978, 2.81, 15.088], [-3.343, 5.185, 15.012], [-5.768, 7.63, 15.107], [-8.139, 12.567, 15.814], [1.529, 2.924, 15.841], [-0.889, 5.312, 15.868], [-3.228, 7.677, 15.837], [-5.72, 10.195, 15.768], [-5.508, 12.785, 16.629], [-7.911, 15.174, 16.657], [1.729, 5.521, 16.716], [-0.654, 7.915, 16.664], [-3.058, 10.34, 16.73], [-9.436, 11.25, 17.389], [0.22, 1.603, 17.434], [-2.198, 4.007, 17.446], [-4.549, 6.386, 17.43], [-7.028, 8.875, 17.378], [-7.439, 13.261, 18.13], [2.234, 3.6, 18.174], [-0.187, 6.008, 18.191], [-2.544, 8.398, 18.172], [-5.021, 10.867, 18.121], [-7.513, 10.772, 18.86], [-9.907, 13.142, 18.921], [-0.262, 3.516, 18.912], [-2.658, 5.926, 18.947], [-5.09, 8.348, 18.836], [-10.133, 10.552, 19.71], [-0.454, 0.903, 19.776], [-2.885, 3.295, 19.772], [-5.255, 5.714, 19.785], [-7.744, 8.173, 19.705], [-6.227, 12.096, 20.481], [-8.609, 14.455, 20.549], [1.076, 4.783, 20.55], [-1.36, 7.234, 20.589], [-3.788, 9.637, 20.467]]}, "structure_relaxed_in_r2scan": {"lattice_angstrom": [[4.01, 4.01, 0.0], [-12.029, 12.029, 0.0], [-1.442, 1.416, 35.438]], "species": ["Pd", "Pd", "Pd", "Pd", "Pd", "Si", "Si", "Si", "Si", "Si", "Si", "Si", "Si", "Si", "Si", "Pd", "Pd", "Pd", "Pd", "Pd", "Pd", "Pd", "Pd", "Pd", "Pd", "Ga", "Ga", "Ga", "Ga", "Ga", "Ga", "Ga", "As", "As", "As", "As", "As", "As", "Ga", "Ga", "Ga", "Ga", "Ga", "Ga", "As", "As", "As", "As", "As", "As", "Ga", "Ga", "Ga", "Ga", "Ga", "Ga", "As", "As", "As", "As", "As", "As", "Ga", "Ga", "Ga", "Ga", "Ga", "Ga", "As", "As", "As", "As", "As", "As", "Ga", "Ga", "Ga", "Ga", "Ga", "Ga", "As", "As", "As", "As", "As", "As", "Ga", "Ga", "Ga", "Ga", "Ga", "Ga", "As", "As", "As", "As", "As", "As", "Ga", "Ga", "Ga", "Ga", "Ga", "Ga", "As", "As", "As", "As", "As", "As", "Ga", "Ga", "Pd", "Ga", "Ga", "Ga", "Ga", "Ga", "Pd", "Pd", "Pd", "Pd", "Pd", "Pd", "Pd", "Pd", "Pd", "Pd", "Si", "Si", "Si", "Si", "Si", "Si", "Si", "Si", "Si", "Si", "Pd", "Pd", "Pd", "Pd", "Pd", "Pd", "Pd", "Pd", "Pd", "Pd", "Si", "Si", "Si", "Si", "Si", "Si", "Si", "Si", "Si", "Si", "Pd", "Pd", "Pd", "Pd", "Pd", "Pd", "Pd", "Pd", "Pd", "Pd", "Si", "Si", "Si", "Si", "Si", "Si", "Si", "Si", "Si", "Si", "Pd", "Pd", "Pd", "Pd", "Pd"], "cartesian_positions_angstrom": [[-4.372, 6.314, -14.427], [0.519, 1.42, -14.33], [-6.763, 8.715, -14.256], [-9.151, 11.071, -14.268], [-1.879, 3.835, -14.251], [-4.257, 8.725, -13.545], [-9.092, 13.488, -13.528], [-1.9, 6.392, -13.562], [0.604, 3.92, -13.468], [-6.7, 11.17, -13.425], [-3.948, 11.505, -12.523], [3.209, 4.162, -12.658], [-1.673, 9.014, -12.736], [-6.484, 13.816, -12.602], [0.91, 6.694, -12.454], [-3.31, 5.164, -12.115], [-10.426, 12.199, -11.972], [-5.518, 7.354, -12.022], [-0.605, 2.477, -11.972], [-8.081, 9.916, -11.874], [-8.492, 14.268, -11.354], [-3.594, 9.501, -11.334], [-1.186, 7.115, -11.332], [-5.965, 11.859, -11.214], [1.303, 4.629, -11.2], [-1.19, 4.637, -10.795], [-3.184, 6.029, -9.722], [-6.043, 9.445, -10.404], [1.254, 1.946, -10.005], [-9.388, 9.96, -9.761], [-5.648, 6.238, -9.706], [-1.177, 1.983, -9.477], [-2.065, 8.034, -8.672], [1.919, 3.896, -8.563], [-10.003, 12.017, -8.617], [-5.998, 11.892, -8.56], [-2.03, 4.024, -8.402], [-6.099, 8.173, -8.323], [-7.993, 12.088, -7.155], [-12.015, 11.97, -7.164], [-4.007, 8.107, -7.09], [-0.118, 7.997, -7.112], [-0.007, 4.058, -7.031], [-4.103, 12.078, -7.022], [-8.045, 10.095, -5.666], [-8.024, 14.036, -5.672], [-4.02, 6.036, -5.711], [-4.004, 10.064, -5.634], [0.001, 1.976, -5.707], [-0.006, 6.045, -5.637], [-6.015, 6.015, -4.253], [-6.015, 10.024, -4.253], [-2.005, 2.005, -4.253], [-2.005, 6.015, -4.253], [-10.024, 10.024, -4.253], [-10.024, 14.034, -4.253], [-6.015, 8.019, -2.835], [-6.015, 12.029, -2.835], [-2.005, 4.01, -2.835], [-2.005, 8.019, -2.835], [-10.024, 12.029, -2.835], [2.005, 4.01, -2.835], [-4.01, 4.01, -1.418], [-4.01, 8.019, -1.418], [0.0, 0.0, -1.418], [0.0, 4.01, -1.418], [-8.019, 8.019, -1.418], [-8.019, 12.029, -1.418], [-4.01, 6.015, 0.0], [-4.01, 10.024, 0.0], [0.0, 2.005, 0.0], [0.0, 6.015, 0.0], [-8.019, 10.024, 0.0], [-8.019, 14.034, 0.0], [-2.005, 2.005, 1.418], [-2.005, 6.015, 1.418], [-10.024, 10.024, 1.418], [2.005, 2.005, 1.418], [-6.015, 6.015, 1.418], [-6.015, 10.024, 1.418], [-2.005, 4.01, 2.835], [-2.005, 8.019, 2.835], [-10.024, 12.029, 2.835], [2.005, 4.01, 2.835], [-6.015, 8.019, 2.835], [-6.015, 12.029, 2.835], [0.0, 0.0, 4.253], [0.0, 4.01, 4.253], [-8.019, 8.019, 4.253], [-8.019, 12.029, 4.253], [-4.01, 4.01, 4.253], [-4.01, 8.019, 4.253], [-0.011, 1.996, 5.663], [0.048, 5.974, 5.645], [-8.029, 10.027, 5.661], [-8.086, 14.042, 5.708], [-4.007, 6.019, 5.637], [-4.058, 10.026, 5.704], [-10.037, 10.039, 7.058], [-6.01, 6.13, 7.043], [-1.977, 5.876, 6.998], [-6.084, 10.005, 7.157], [2.037, 5.959, 7.11], [1.908, 2.012, 7.185], [-1.776, 7.981, 8.164], [-6.059, 12.065, 8.457], [1.935, 4.023, 8.626], [-10.215, 11.956, 8.607], [-2.127, 3.929, 8.552], [-6.043, 8.005, 8.674], [-3.791, 8.269, 9.56], [-8.112, 12.871, 9.502], [-2.062, 6.492, 10.287], [-0.099, 4.711, 9.781], [-8.155, 15.312, 10.078], [-0.28, 8.277, 10.17], [-3.469, 10.592, 10.244], [-5.36, 12.77, 10.73], [-9.42, 11.288, 11.247], [-6.932, 8.853, 11.434], [-2.062, 3.872, 11.337], [-4.637, 6.484, 11.389], [0.204, 1.539, 11.442], [-0.01, 5.854, 12.023], [-7.554, 13.413, 11.996], [2.167, 3.618, 12.095], [-2.739, 8.606, 12.086], [-4.928, 10.773, 12.25], [-2.527, 6.067, 12.584], [-7.393, 10.955, 12.534], [-9.875, 13.217, 12.711], [-0.174, 3.508, 12.762], [-5.042, 8.371, 12.845], [-10.13, 10.617, 13.505], [-2.858, 3.289, 13.532], [-7.667, 8.162, 13.669], [-0.531, 0.918, 13.63], [-5.333, 5.772, 13.601], [-1.329, 7.262, 14.32], [-6.233, 12.178, 14.34], [-8.602, 14.528, 14.399], [1.061, 4.867, 14.42], [-3.732, 9.674, 14.519], [-8.217, 10.154, 14.951], [-10.58, 12.486, 15.03], [-0.978, 2.887, 15.064], [-3.328, 5.242, 14.949], [-5.765, 7.678, 15.13], [-8.125, 12.599, 15.799], [1.519, 2.948, 15.832], [-0.886, 5.367, 15.816], [-3.227, 7.721, 15.83], [-5.725, 10.23, 15.771], [-5.486, 12.841, 16.619], [-7.887, 15.211, 16.672], [1.751, 5.582, 16.698], [-0.63, 7.972, 16.63], [-3.039, 10.401, 16.767], [-9.414, 11.275, 17.399], [0.222, 1.623, 17.392], [-2.198, 4.063, 17.409], [-4.536, 6.417, 17.402], [-7.049, 8.939, 17.36], [-7.406, 13.275, 18.117], [2.215, 3.641, 18.151], [-0.179, 6.057, 18.147], [-2.523, 8.418, 18.152], [-5.038, 10.929, 18.117], [-7.489, 10.825, 18.88], [-9.884, 13.19, 18.87], [-0.251, 3.568, 18.838], [-2.63, 5.978, 18.906], [-5.07, 8.414, 18.755], [-10.114, 10.571, 19.72], [-0.462, 0.915, 19.71], [-2.876, 3.34, 19.739], [-5.256, 5.744, 19.741], [-7.752, 8.228, 19.68], [-6.215, 12.143, 20.545], [-8.561, 14.465, 20.495], [1.05, 4.861, 20.492], [-1.334, 7.275, 20.578], [-3.78, 9.696, 20.392]]}}, {"contact_face": "(001)", "contact_strains_percent": [4.9, -4.5], "area_angstrom2": 96.5, "formula": "As42Ga46Pd62Si50", "electron_barrier_eV": 0.65, "hole_barrier_eV": 0.58, "interface_energy_J_per_m2": 0.77, "rough_electron_barriers_at_the_semiconductors_upper_and_lower_faces_from_the_field_in_its_middle_eV": [0.75, 0.54], "k_mesh": [4, 4, 1], "largest_force_eV_per_angstrom": 0.074, "relaxation_settled": true, "thickest_mixed_layer_angstrom": 1.4, "contact_atoms": 112, "contact_atoms_over_3.6_angstrom_from_the_semiconductors": 81, "structure_from_the_learned_potential": {"lattice_angstrom": [[4.01, 8.019, 0.0], [-8.019, 8.019, 0.0], [-0.854, -0.932, 38.067]], "species": ["Pd", "Pd", "Pd", "Pd", "Pd", "Si", "Si", "Si", "Si", "Si", "Si", "Si", "Si", "Si", "Si", "Pd", "Pd", "Pd", "Pd", "Pd", "Pd", "Pd", "Pd", "Pd", "Pd", "Ga", "Ga", "Ga", "Pd", "Ga", "Ga", "Ga", "Pd", "As", "As", "As", "As", "As", "As", "Ga", "Ga", "Ga", "Ga", "Ga", "Ga", "As", "As", "As", "As", "As", "As", "Ga", "Ga", "Ga", "Ga", "Ga", "Ga", "As", "As", "As", "As", "As", "As", "Ga", "Ga", "Ga", "Ga", "Ga", "Ga", "As", "As", "As", "As", "As", "As", "Ga", "Ga", "Ga", "Ga", "Ga", "Ga", "As", "As", "As", "As", "As", "As", "Ga", "Ga", "Ga", "Ga", "Ga", "Ga", "As", "As", "As", "As", "As", "As", "Ga", "Ga", "Ga", "Ga", "Ga", "Ga", "As", "As", "As", "As", "As", "As", "Ga", "Ga", "Ga", "Ga", "Pd", "Pd", "Pd", "Pd", "Pd", "Pd", "Pd", "Pd", "Pd", "Pd", "Si", "Si", "Si", "Si", "Si", "Si", "Si", "Si", "Si", "Si", "Pd", "Pd", "Pd", "Pd", "Pd", "Pd", "Pd", "Pd", "Pd", "Pd", "Si", "Si", "Si", "Si", "Si", "Si", "Si", "Si", "Si", "Si", "Pd", "Pd", "Pd", "Pd", "Pd", "Pd", "Pd", "Pd", "Pd", "Pd", "Si", "Si", "Si", "Si", "Si", "Si", "Si", "Si", "Si", "Si", "Pd", "Pd", "Pd", "Pd", "Pd", "Pd", "Pd", "Pd", "Pd", "Pd", "Si", "Si", "Si", "Si", "Si", "Si", "Si", "Si", "Si", "Si", "Pd", "Pd", "Pd", "Pd", "Pd"], "cartesian_positions_angstrom": [[-6.288, 7.781, -14.524], [0.964, 3.049, -14.451], [-1.412, 12.611, -14.419], [-0.644, 9.405, -14.43], [0.124, 6.253, -14.415], [-4.105, 6.827, -13.621], [-4.866, 9.995, -13.599], [1.538, 8.354, -13.55], [-3.189, 3.529, -13.547], [2.365, 5.159, -13.558], [-4.074, 15.312, -12.818], [-2.493, 9.025, -12.798], [-3.174, 12.146, -12.759], [-0.725, 2.467, -12.753], [-1.63, 5.81, -12.614], [-6.711, 9.293, -12.239], [-5.963, 6.262, -12.184], [0.496, 4.645, -12.124], [-1.056, 10.92, -12.105], [-0.295, 7.845, -12.049], [-3.279, 7.274, -11.439], [2.586, 8.606, -11.351], [-2.176, 3.678, -11.311], [-3.947, 10.333, -11.335], [-4.59, 13.492, -11.308], [-4.294, 4.986, -10.762], [0.576, 9.737, -10.267], [1.153, 6.366, -10.257], [-1.336, 6.018, -10.055], [-6.265, 9.836, -9.938], [-1.946, 10.079, -9.781], [-2.602, 14.091, -9.778], [0.489, 3.96, -9.393], [-5.056, 11.943, -9.33], [-1.996, 3.991, -8.746], [1.933, 8.12, -8.661], [-2.068, 7.903, -8.648], [-1.773, 12.122, -8.437], [-6.105, 7.995, -8.377], [-0.064, 8.027, -7.183], [-3.988, 7.972, -7.111], [-3.874, 12.03, -7.13], [3.888, 8.04, -7.077], [-3.831, 4.035, -7.033], [-0.025, 3.979, -7.048], [-0.018, 2.0, -5.65], [0.009, 6.024, -5.711], [0.017, 10.003, -5.695], [-3.98, 6.023, -5.644], [-4.007, 10.015, -5.722], [-4.044, 14.024, -5.699], [-6.015, 6.015, -4.253], [-6.015, 10.024, -4.253], [2.005, 6.015, -4.253], [-2.005, 2.005, -4.253], [-2.005, 6.015, -4.253], [-2.005, 10.024, -4.253], [-6.015, 8.019, -2.835], [2.005, 4.01, -2.835], [2.005, 8.019, -2.835], [-2.005, 4.01, -2.835], [-2.005, 8.019, -2.835], [-2.005, 12.029, -2.835], [-4.01, 4.01, -1.418], [-4.01, 8.019, -1.418], [-4.01, 12.029, -1.418], [0.0, 0.0, -1.418], [0.0, 4.01, -1.418], [0.0, 8.019, -1.418], [-4.01, 6.015, 0.0], [-4.01, 10.024, 0.0], [-4.01, 14.034, 0.0], [0.0, 2.005, 0.0], [0.0, 6.015, 0.0], [0.0, 10.024, 0.0], [-2.005, 2.005, 1.418], [-2.005, 6.015, 1.418], [-2.005, 10.024, 1.418], [-6.015, 6.015, 1.418], [-6.015, 10.024, 1.418], [2.005, 6.015, 1.418], [-2.005, 4.01, 2.835], [-2.005, 8.019, 2.835], [-2.005, 12.029, 2.835], [-6.015, 8.019, 2.835], [2.005, 4.01, 2.835], [2.005, 8.019, 2.835], [0.0, 0.0, 4.253], [0.0, 4.01, 4.253], [0.0, 8.019, 4.253], [-4.01, 4.01, 4.253], [-4.01, 8.019, 4.253], [-4.01, 12.029, 4.253], [-0.001, 2.004, 5.683], [-0.064, 6.017, 5.68], [-0.102, 10.02, 5.685], [-4.016, 6.018, 5.675], [-3.928, 10.024, 5.683], [-3.93, 14.03, 5.662], [2.027, 5.977, 6.923], [-2.089, 2.107, 6.992], [-5.941, 9.945, 7.016], [-2.074, 6.024, 7.166], [-5.964, 6.033, 7.175], [-2.02, 10.033, 7.301], [1.88, 8.017, 8.329], [-5.844, 12.01, 8.371], [-2.104, 3.993, 8.565], [-5.984, 8.044, 8.58], [-1.692, 12.094, 8.726], [-2.356, 7.983, 8.755], [0.067, 3.804, 9.601], [-0.148, 7.318, 9.588], [-0.124, 0.377, 9.743], [-3.814, 12.876, 9.797], [-3.694, 4.424, 10.524], [-4.351, 7.803, 10.555], [2.15, 6.201, 10.763], [1.415, 9.3, 10.748], [-5.192, 10.878, 10.766], [-3.102, 14.813, 11.406], [-1.422, 8.62, 11.4], [-0.51, 5.496, 11.416], [-2.29, 11.692, 11.42], [0.158, 2.158, 11.476], [-4.92, 5.843, 11.98], [-0.118, 10.64, 12.03], [-5.76, 8.948, 12.072], [1.478, 4.256, 12.119], [0.681, 7.543, 12.184], [-2.519, 4.818, 12.673], [-3.326, 7.978, 12.77], [-4.093, 11.152, 12.887], [3.137, 6.393, 12.959], [2.338, 9.678, 12.945], [-7.51, 8.474, 13.732], [-0.322, 3.798, 13.726], [-1.132, 6.987, 13.737], [-2.677, 13.324, 13.736], [-1.895, 10.128, 13.727], [1.716, 7.765, 14.428], [0.895, 11.018, 14.362], [-3.89, 6.092, 14.328], [-4.712, 9.29, 14.381], [-5.503, 12.518, 14.398], [0.285, 5.638, 15.205], [-0.505, 8.834, 15.213], [-1.303, 11.997, 15.193], [-6.096, 7.157, 15.192], [1.079, 2.385, 15.159], [3.542, 8.25, 16.018], [-1.292, 3.468, 15.99], [-2.1, 6.646, 15.994], [-2.901, 9.833, 15.991], [-3.683, 13.036, 16.001], [2.12, 6.108, 16.772], [1.316, 9.353, 16.773], [-3.498, 4.517, 16.777], [-4.295, 7.678, 16.767], [-5.114, 10.909, 16.759], [-0.695, 5.322, 17.508], [-1.5, 8.519, 17.508], [-2.296, 11.698, 17.498], [-3.097, 14.911, 17.502], [0.099, 2.121, 17.485], [0.727, 7.458, 18.268], [-0.074, 10.666, 18.288], [-4.89, 5.829, 18.286], [-5.692, 9.043, 18.257], [1.522, 4.238, 18.264], [3.098, 6.388, 19.084], [2.291, 9.612, 19.085], [-2.518, 4.788, 19.089], [-3.324, 7.987, 19.086], [-4.129, 11.194, 19.068], [-7.515, 8.549, 19.838], [-0.302, 3.724, 19.858], [-1.098, 6.938, 19.863], [-1.892, 10.135, 19.868], [-2.697, 13.309, 19.855], [1.708, 7.734, 20.58], [0.906, 10.945, 20.611], [-3.91, 6.113, 20.596], [-4.71, 9.341, 20.57], [-5.518, 12.535, 20.574], [0.278, 5.591, 21.366], [-0.496, 8.799, 21.374], [-1.289, 12.002, 21.38], [-6.125, 7.195, 21.324], [1.099, 2.392, 21.352], [3.529, 8.257, 22.148], [-1.292, 3.457, 22.179], [-2.096, 6.636, 22.164], [-2.884, 9.834, 22.168], [-3.693, 12.996, 22.153], [2.078, 6.101, 22.965], [1.326, 9.286, 22.992], [-3.504, 4.518, 23.042], [-4.316, 7.743, 22.937], [-5.1, 10.933, 22.953]]}, "structure_relaxed_in_r2scan": {"lattice_angstrom": [[4.01, 8.019, 0.0], [-8.019, 8.019, 0.0], [-0.854, -0.937, 38.071]], "species": ["Pd", "Pd", "Pd", "Pd", "Pd", "Si", "Si", "Si", "Si", "Si", "Si", "Si", "Si", "Si", "Si", "Pd", "Pd", "Pd", "Pd", "Pd", "Pd", "Pd", "Pd", "Pd", "Pd", "Ga", "Ga", "Ga", "Pd", "Ga", "Ga", "Ga", "Pd", "As", "As", "As", "As", "As", "As", "Ga", "Ga", "Ga", "Ga", "Ga", "Ga", "As", "As", "As", "As", "As", "As", "Ga", "Ga", "Ga", "Ga", "Ga", "Ga", "As", "As", "As", "As", "As", "As", "Ga", "Ga", "Ga", "Ga", "Ga", "Ga", "As", "As", "As", "As", "As", "As", "Ga", "Ga", "Ga", "Ga", "Ga", "Ga", "As", "As", "As", "As", "As", "As", "Ga", "Ga", "Ga", "Ga", "Ga", "Ga", "As", "As", "As", "As", "As", "As", "Ga", "Ga", "Ga", "Ga", "Ga", "Ga", "As", "As", "As", "As", "As", "As", "Ga", "Ga", "Ga", "Ga", "Pd", "Pd", "Pd", "Pd", "Pd", "Pd", "Pd", "Pd", "Pd", "Pd", "Si", "Si", "Si", "Si", "Si", "Si", "Si", "Si", "Si", "Si", "Pd", "Pd", "Pd", "Pd", "Pd", "Pd", "Pd", "Pd", "Pd", "Pd", "Si", "Si", "Si", "Si", "Si", "Si", "Si", "Si", "Si", "Si", "Pd", "Pd", "Pd", "Pd", "Pd", "Pd", "Pd", "Pd", "Pd", "Pd", "Si", "Si", "Si", "Si", "Si", "Si", "Si", "Si", "Si", "Si", "Pd", "Pd", "Pd", "Pd", "Pd", "Pd", "Pd", "Pd", "Pd", "Pd", "Si", "Si", "Si", "Si", "Si", "Si", "Si", "Si", "Si", "Si", "Pd", "Pd", "Pd", "Pd", "Pd"], "cartesian_positions_angstrom": [[-6.28, 7.804, -14.54], [0.973, 3.086, -14.465], [-1.42, 12.594, -14.443], [-0.627, 9.419, -14.445], [0.126, 6.25, -14.452], [-4.105, 6.839, -13.607], [-4.872, 9.999, -13.603], [1.534, 8.361, -13.553], [-3.206, 3.523, -13.529], [2.363, 5.155, -13.541], [-4.044, 15.357, -12.78], [-2.463, 9.019, -12.775], [-3.172, 12.146, -12.775], [-0.695, 2.532, -12.718], [-1.614, 5.834, -12.575], [-6.704, 9.32, -12.247], [-5.96, 6.268, -12.193], [0.494, 4.668, -12.116], [-1.086, 10.928, -12.101], [-0.256, 7.827, -12.06], [-3.298, 7.288, -11.415], [2.589, 8.683, -11.38], [-2.214, 3.693, -11.294], [-3.969, 10.348, -11.337], [-4.555, 13.479, -11.313], [-4.304, 5.002, -10.771], [0.53, 9.682, -10.312], [1.202, 6.375, -10.236], [-1.31, 6.047, -10.041], [-6.245, 9.806, -9.937], [-1.947, 10.122, -9.764], [-2.56, 14.092, -9.775], [0.506, 3.955, -9.383], [-5.05, 11.953, -9.35], [-1.95, 4.026, -8.724], [1.932, 8.114, -8.632], [-2.103, 7.945, -8.651], [-1.781, 12.136, -8.394], [-6.126, 7.992, -8.35], [-0.084, 8.012, -7.197], [-3.998, 7.972, -7.112], [-3.887, 12.022, -7.129], [3.865, 8.029, -7.062], [-3.804, 4.024, -7.027], [-0.056, 3.957, -7.028], [-0.01, 1.981, -5.628], [0.004, 6.021, -5.704], [0.016, 9.992, -5.692], [-3.983, 6.022, -5.64], [-4.013, 10.01, -5.708], [-4.044, 14.016, -5.687], [-6.015, 6.015, -4.253], [-6.015, 10.024, -4.253], [2.005, 6.015, -4.253], [-2.005, 2.005, -4.253], [-2.005, 6.015, -4.253], [-2.005, 10.024, -4.253], [-6.015, 8.019, -2.835], [2.005, 4.01, -2.835], [2.005, 8.019, -2.835], [-2.005, 4.01, -2.835], [-2.005, 8.019, -2.835], [-2.005, 12.029, -2.835], [-4.01, 4.01, -1.418], [-4.01, 8.019, -1.418], [-4.01, 12.029, -1.418], [0.0, 0.0, -1.418], [0.0, 4.01, -1.418], [0.0, 8.019, -1.418], [-4.01, 6.015, 0.0], [-4.01, 10.024, 0.0], [-4.01, 14.034, 0.0], [0.0, 2.005, 0.0], [0.0, 6.015, 0.0], [0.0, 10.024, 0.0], [-2.005, 2.005, 1.418], [-2.005, 6.015, 1.418], [-2.005, 10.024, 1.418], [-6.015, 6.015, 1.418], [-6.015, 10.024, 1.418], [2.005, 6.015, 1.418], [-2.005, 4.01, 2.835], [-2.005, 8.019, 2.835], [-2.005, 12.029, 2.835], [-6.015, 8.019, 2.835], [2.005, 4.01, 2.835], [2.005, 8.019, 2.835], [0.0, 0.0, 4.253], [0.0, 4.01, 4.253], [0.0, 8.019, 4.253], [-4.01, 4.01, 4.253], [-4.01, 8.019, 4.253], [-4.01, 12.029, 4.253], [-0.004, 2.005, 5.667], [-0.061, 6.016, 5.676], [-0.114, 10.024, 5.675], [-4.018, 6.018, 5.678], [-3.919, 10.023, 5.674], [-3.928, 14.033, 5.655], [2.031, 5.984, 6.925], [-2.093, 2.104, 6.981], [-5.944, 9.96, 7.001], [-2.067, 6.009, 7.177], [-5.97, 6.045, 7.185], [-2.023, 10.028, 7.321], [1.88, 8.03, 8.317], [-5.846, 12.015, 8.353], [-2.091, 3.974, 8.549], [-5.989, 8.072, 8.561], [-1.725, 12.103, 8.727], [-2.33, 7.968, 8.754], [0.078, 3.744, 9.559], [-0.12, 7.297, 9.568], [-0.128, 0.373, 9.696], [-3.849, 12.893, 9.783], [-3.637, 4.451, 10.547], [-4.365, 7.777, 10.55], [2.144, 6.196, 10.784], [1.422, 9.302, 10.748], [-5.159, 10.882, 10.771], [-3.094, 14.836, 11.405], [-1.424, 8.664, 11.381], [-0.533, 5.482, 11.396], [-2.254, 11.661, 11.367], [0.164, 2.132, 11.458], [-4.915, 5.84, 11.986], [-0.107, 10.642, 12.021], [-5.773, 8.948, 12.057], [1.454, 4.233, 12.085], [0.633, 7.542, 12.169], [-2.511, 4.834, 12.695], [-3.323, 7.984, 12.741], [-4.055, 11.172, 12.865], [3.168, 6.407, 12.947], [2.364, 9.68, 12.933], [-7.512, 8.493, 13.757], [-0.322, 3.784, 13.735], [-1.162, 6.961, 13.736], [-2.667, 13.303, 13.743], [-1.892, 10.15, 13.743], [1.717, 7.768, 14.401], [0.905, 11.017, 14.348], [-3.897, 6.115, 14.331], [-4.698, 9.284, 14.357], [-5.498, 12.529, 14.367], [0.296, 5.64, 15.198], [-0.489, 8.828, 15.201], [-1.275, 12.006, 15.201], [-6.084, 7.169, 15.185], [1.107, 2.401, 15.164], [3.53, 8.255, 16.021], [-1.306, 3.458, 15.998], [-2.117, 6.638, 16.003], [-2.917, 9.825, 15.995], [-3.699, 13.027, 16.004], [2.126, 6.12, 16.769], [1.327, 9.339, 16.78], [-3.479, 4.524, 16.788], [-4.291, 7.688, 16.777], [-5.105, 10.894, 16.767], [-0.674, 5.328, 17.5], [-1.498, 8.521, 17.496], [-2.288, 11.699, 17.486], [-3.095, 14.919, 17.491], [0.116, 2.135, 17.486], [0.708, 7.448, 18.268], [-0.092, 10.653, 18.272], [-4.908, 5.82, 18.277], [-5.714, 9.028, 18.258], [1.508, 4.23, 18.254], [3.118, 6.411, 19.089], [2.313, 9.624, 19.09], [-2.495, 4.801, 19.1], [-3.303, 8.0, 19.093], [-4.106, 11.21, 19.079], [-7.528, 8.536, 19.856], [-0.312, 3.73, 19.87], [-1.109, 6.932, 19.874], [-1.897, 10.134, 19.88], [-2.701, 13.31, 19.86], [1.701, 7.734, 20.581], [0.892, 10.937, 20.599], [-3.924, 6.112, 20.588], [-4.716, 9.341, 20.557], [-5.52, 12.557, 20.55], [0.302, 5.605, 21.363], [-0.48, 8.798, 21.375], [-1.274, 12.008, 21.377], [-6.111, 7.197, 21.326], [1.11, 2.404, 21.344], [3.513, 8.27, 22.156], [-1.32, 3.453, 22.176], [-2.112, 6.628, 22.175], [-2.9, 9.818, 22.166], [-3.704, 12.996, 22.162], [2.082, 6.091, 23.001], [1.335, 9.306, 23.009], [-3.529, 4.511, 23.07], [-4.315, 7.735, 22.949], [-5.107, 10.944, 22.949]]}}, {"contact_face": "(110)", "contact_strains_percent": [3.4, -3.4], "area_angstrom2": 80.4, "formula": "As38Ga40Pd40Si35", "electron_barrier_eV": 0.87, "hole_barrier_eV": 0.36, "interface_energy_J_per_m2": 0.9, "rough_electron_barriers_at_the_semiconductors_upper_and_lower_faces_from_the_field_in_its_middle_eV": [0.78, 0.95], "k_mesh": [4, 4, 1], "largest_force_eV_per_angstrom": 0.06, "relaxation_settled": true, "thickest_mixed_layer_angstrom": 1.1, "contact_atoms": 75, "contact_atoms_over_3.6_angstrom_from_the_semiconductors": 44, "structure_from_the_learned_potential": {"lattice_angstrom": [[4.01, 8.019, 0.0], [-8.019, 4.01, 0.0], [2.505, -2.278, 35.858]], "species": ["Pd", "Pd", "Pd", "Pd", "Si", "Si", "Si", "Si", "Pd", "Pd", "Pd", "Pd", "Si", "Si", "Si", "Si", "Pd", "Pd", "Pd", "Pd", "Ga", "Ga", "Ga", "Ga", "As", "As", "As", "As", "Ga", "Ga", "Ga", "Ga", "Ga", "As", "As", "As", "As", "As", "Ga", "Ga", "Ga", "Ga", "Ga", "As", "As", "As", "As", "As", "Ga", "Ga", "Ga", "Ga", "Ga", "As", "As", "As", "As", "As", "Ga", "Ga", "Ga", "Ga", "Ga", "As", "As", "As", "As", "As", "Ga", "Ga", "Ga", "Ga", "Ga", "As", "As", "As", "As", "As", "Ga", "Ga", "Ga", "Ga", "Ga", "As", "As", "As", "As", "As", "Ga", "Ga", "Ga", "Ga", "Ga", "As", "As", "As", "As", "Pd", "Pd", "Pd", "Pd", "Si", "Si", "Ga", "Si", "Pd", "Pd", "Pd", "Pd", "Si", "Si", "Si", "Si", "Pd", "Pd", "Pd", "Pd", "Si", "Si", "Si", "Si", "Pd", "Pd", "Pd", "Pd", "Si", "Si", "Si", "Si", "Pd", "Pd", "Pd", "Pd", "Si", "Si", "Si", "Si", "Pd", "Pd", "Pd", "Pd", "Si", "Si", "Si", "Si", "Pd", "Pd", "Pd", "Pd", "Si", "Si", "Si", "Si"], "cartesian_positions_angstrom": [[0.67, 9.548, -13.47], [-3.399, 11.613, -13.472], [-1.386, 5.586, -13.484], [-5.342, 7.556, -13.442], [2.188, 7.583, -12.978], [-3.956, 5.585, -12.758], [-2.386, 3.549, -12.505], [-4.296, 9.562, -12.307], [1.223, 5.521, -12.151], [-4.876, 3.487, -12.073], [-2.847, 7.598, -12.072], [-0.819, 1.587, -12.021], [1.107, 3.075, -11.552], [-0.854, 9.114, -11.47], [-0.733, 6.579, -11.191], [-6.895, 4.407, -11.035], [1.139, 8.006, -10.835], [-0.864, 4.197, -10.77], [-5.08, 6.017, -10.5], [-2.78, 10.033, -10.414], [2.697, 5.936, -9.818], [-1.87, 1.982, -9.725], [-2.701, 6.139, -9.661], [-6.043, 3.97, -8.721], [-5.839, 7.799, -8.669], [-2.108, 8.28, -8.527], [1.987, 7.912, -8.365], [-1.979, 4.03, -8.389], [0.165, 3.974, -7.15], [-4.137, 3.976, -7.138], [-0.122, 8.033, -7.089], [-7.911, 4.04, -7.1], [-4.008, 8.03, -7.03], [-4.014, 2.006, -5.668], [-4.009, 5.984, -5.68], [-4.022, 10.052, -5.654], [0.015, 2.016, -5.67], [0.007, 5.993, -5.713], [2.005, 6.015, -4.253], [-2.005, 2.005, -4.253], [-2.005, 6.015, -4.253], [-2.005, 10.024, -4.253], [-6.015, 6.015, -4.253], [2.005, 8.019, -2.835], [-2.005, 4.01, -2.835], [-2.005, 8.019, -2.835], [-6.015, 4.01, -2.835], [2.005, 4.01, -2.835], [-4.01, 8.019, -1.418], [4.01, 8.019, -1.418], [0.0, 4.01, -1.418], [0.0, 8.019, -1.418], [-4.01, 4.01, -1.418], [-4.01, 10.024, 0.0], [0.0, 2.005, 0.0], [0.0, 6.015, 0.0], [-4.01, 2.005, 0.0], [-4.01, 6.015, 0.0], [-2.005, 6.015, 1.418], [-2.005, 10.024, 1.418], [-6.015, 6.015, 1.418], [2.005, 6.015, 1.418], [-2.005, 2.005, 1.418], [-2.005, 8.019, 2.835], [-6.015, 4.01, 2.835], [2.005, 4.01, 2.835], [2.005, 8.019, 2.835], [-2.005, 4.01, 2.835], [0.0, 4.01, 4.253], [0.0, 8.019, 4.253], [-4.01, 4.01, 4.253], [-4.01, 8.019, 4.253], [0.0, 0.0, 4.253], [0.021, 6.02, 5.682], [-4.004, 2.002, 5.671], [-4.027, 6.023, 5.667], [-4.024, 10.02, 5.697], [-0.018, 1.997, 5.651], [-6.051, 6.084, 7.068], [-2.01, 6.009, 7.062], [-1.996, 10.028, 7.087], [-2.002, 1.948, 7.092], [2.006, 6.018, 7.167], [-5.981, 4.081, 8.44], [-1.851, 3.973, 8.436], [-2.004, 7.999, 8.501], [1.956, 8.015, 8.607], [1.933, 4.005, 8.62], [-3.883, 4.028, 9.706], [-7.95, 4.14, 9.885], [-4.011, 8.013, 9.918], [-0.094, 7.708, 10.108], [-0.046, 4.142, 10.19], [-0.475, 10.067, 10.997], [-3.003, 5.851, 11.191], [-4.299, 10.161, 11.367], [-0.081, 1.957, 11.52], [-0.447, 5.932, 11.943], [-4.425, 7.547, 12.449], [-6.282, 3.409, 12.474], [-2.352, 1.451, 12.513], [1.633, 7.077, 12.494], [-4.454, 5.059, 12.897], [1.325, 4.503, 13.081], [-4.324, 2.461, 13.361], [-6.52, 6.039, 13.689], [-2.444, 3.959, 13.927], [-4.434, 9.941, 13.907], [-0.38, 8.04, 13.897], [-2.849, 8.043, 14.174], [-0.898, 2.03, 14.241], [-1.298, 5.948, 14.499], [-7.361, 3.959, 14.655], [2.181, 7.991, 15.164], [-3.906, 6.014, 15.14], [-1.87, 10.032, 15.247], [0.064, 3.964, 15.325], [2.075, 5.496, 15.696], [-3.882, 3.526, 15.791], [0.132, 8.93, 16.148], [-5.932, 6.91, 16.075], [-1.906, 2.388, 16.712], [-3.909, 8.432, 16.595], [0.068, 6.487, 16.593], [-5.92, 4.458, 16.672], [-0.408, 0.425, 17.121], [-2.427, 6.46, 17.088], [-0.876, 4.431, 17.622], [-2.885, 10.408, 17.587], [2.627, 6.381, 18.078], [-3.37, 4.395, 18.118], [0.628, 2.438, 18.063], [-1.386, 8.439, 18.074], [-5.377, 7.929, 18.554], [-3.4, 1.907, 18.611], [0.606, 7.342, 19.027], [-5.402, 5.369, 19.036], [-1.386, 0.838, 19.5], [-3.37, 6.849, 19.512], [0.628, 4.872, 19.561], [-5.413, 2.882, 19.544], [-3.912, 10.891, 20.029], [-1.882, 4.882, 20.064], [-0.36, 2.811, 20.475], [-2.341, 8.824, 20.461], [-4.84, 8.812, 20.964], [-2.838, 2.81, 20.991], [-6.885, 4.852, 20.982], [-0.834, 6.86, 20.994], [-4.861, 6.339, 21.444], [1.162, 8.363, 21.493], [1.16, 5.784, 21.946], [-4.86, 3.793, 21.915]]}, "structure_relaxed_in_r2scan": {"lattice_angstrom": [[4.01, 8.019, 0.0], [-8.019, 4.01, 0.0], [2.531, -2.288, 35.879]], "species": ["Pd", "Pd", "Pd", "Pd", "Si", "Si", "Si", "Si", "Pd", "Pd", "Pd", "Pd", "Si", "Si", "Si", "Si", "Pd", "Pd", "Pd", "Pd", "Ga", "Ga", "Ga", "Ga", "As", "As", "As", "As", "Ga", "Ga", "Ga", "Ga", "Ga", "As", "As", "As", "As", "As", "Ga", "Ga", "Ga", "Ga", "Ga", "As", "As", "As", "As", "As", "Ga", "Ga", "Ga", "Ga", "Ga", "As", "As", "As", "As", "As", "Ga", "Ga", "Ga", "Ga", "Ga", "As", "As", "As", "As", "As", "Ga", "Ga", "Ga", "Ga", "Ga", "As", "As", "As", "As", "As", "Ga", "Ga", "Ga", "Ga", "Ga", "As", "As", "As", "As", "As", "Ga", "Ga", "Ga", "Ga", "Ga", "As", "As", "As", "As", "Pd", "Pd", "Pd", "Pd", "Si", "Si", "Ga", "Si", "Pd", "Pd", "Pd", "Pd", "Si", "Si", "Si", "Si", "Pd", "Pd", "Pd", "Pd", "Si", "Si", "Si", "Si", "Pd", "Pd", "Pd", "Pd", "Si", "Si", "Si", "Si", "Pd", "Pd", "Pd", "Pd", "Si", "Si", "Si", "Si", "Pd", "Pd", "Pd", "Pd", "Si", "Si", "Si", "Si", "Pd", "Pd", "Pd", "Pd", "Si", "Si", "Si", "Si"], "cartesian_positions_angstrom": [[0.641, 9.535, -13.493], [-3.421, 11.588, -13.424], [-1.4, 5.58, -13.462], [-5.372, 7.534, -13.438], [2.146, 7.57, -12.999], [-3.961, 5.597, -12.734], [-2.404, 3.524, -12.524], [-4.322, 9.531, -12.3], [1.232, 5.496, -12.118], [-4.862, 3.478, -12.077], [-2.849, 7.608, -12.074], [-0.823, 1.57, -12.054], [1.076, 3.062, -11.536], [-0.863, 9.098, -11.441], [-0.732, 6.571, -11.156], [-6.874, 4.402, -11.07], [1.136, 8.009, -10.834], [-0.909, 4.188, -10.796], [-5.119, 6.015, -10.455], [-2.783, 10.059, -10.435], [2.702, 5.934, -9.821], [-1.854, 1.967, -9.706], [-2.739, 6.174, -9.646], [-6.034, 4.01, -8.723], [-5.809, 7.823, -8.628], [-2.09, 8.288, -8.5], [1.972, 7.905, -8.354], [-1.963, 4.043, -8.408], [0.175, 3.993, -7.16], [-4.13, 3.975, -7.164], [-0.121, 8.028, -7.066], [-7.897, 4.063, -7.12], [-3.993, 8.033, -7.002], [-4.01, 2.013, -5.662], [-4.002, 5.974, -5.676], [-4.019, 10.075, -5.653], [0.008, 2.031, -5.673], [0.006, 5.992, -5.699], [2.005, 6.015, -4.253], [-2.005, 2.005, -4.253], [-2.005, 6.015, -4.253], [-2.005, 10.024, -4.253], [-6.015, 6.015, -4.253], [2.005, 8.019, -2.835], [-2.005, 4.01, -2.835], [-2.005, 8.019, -2.835], [-6.015, 4.01, -2.835], [2.005, 4.01, -2.835], [-4.01, 8.019, -1.418], [4.01, 8.019, -1.418], [0.0, 4.01, -1.418], [0.0, 8.019, -1.418], [-4.01, 4.01, -1.418], [-4.01, 10.024, 0.0], [0.0, 2.005, 0.0], [0.0, 6.015, 0.0], [-4.01, 2.005, 0.0], [-4.01, 6.015, 0.0], [-2.005, 6.015, 1.418], [-2.005, 10.024, 1.418], [-6.015, 6.015, 1.418], [2.005, 6.015, 1.418], [-2.005, 2.005, 1.418], [-2.005, 8.019, 2.835], [-6.015, 4.01, 2.835], [2.005, 4.01, 2.835], [2.005, 8.019, 2.835], [-2.005, 4.01, 2.835], [0.0, 4.01, 4.253], [0.0, 8.019, 4.253], [-4.01, 4.01, 4.253], [-4.01, 8.019, 4.253], [0.0, 0.0, 4.253], [0.027, 6.018, 5.679], [-4.004, 2.002, 5.668], [-4.029, 6.02, 5.661], [-4.016, 10.02, 5.699], [-0.009, 1.995, 5.648], [-6.046, 6.083, 7.07], [-2.011, 6.0, 7.042], [-1.987, 10.031, 7.093], [-1.996, 1.937, 7.074], [2.015, 6.012, 7.165], [-5.97, 4.082, 8.45], [-1.842, 3.967, 8.406], [-1.986, 7.984, 8.484], [1.96, 8.016, 8.595], [1.941, 3.997, 8.623], [-3.859, 4.01, 9.704], [-7.948, 4.151, 9.884], [-3.985, 7.979, 9.901], [-0.081, 7.707, 10.101], [-0.055, 4.166, 10.18], [-0.463, 10.055, 10.974], [-3.017, 5.822, 11.194], [-4.326, 10.148, 11.359], [-0.119, 1.988, 11.491], [-0.478, 5.939, 11.943], [-4.416, 7.573, 12.422], [-6.286, 3.396, 12.439], [-2.352, 1.418, 12.524], [1.631, 7.05, 12.483], [-4.494, 5.072, 12.898], [1.338, 4.518, 13.062], [-4.332, 2.465, 13.347], [-6.563, 6.071, 13.646], [-2.469, 3.961, 13.926], [-4.441, 9.951, 13.922], [-0.405, 8.051, 13.887], [-2.857, 8.058, 14.174], [-0.903, 2.049, 14.251], [-1.311, 5.954, 14.489], [-7.346, 3.97, 14.657], [2.188, 8.011, 15.148], [-3.904, 6.005, 15.162], [-1.852, 10.042, 15.262], [0.062, 3.993, 15.303], [2.058, 5.529, 15.702], [-3.887, 3.546, 15.801], [0.142, 8.919, 16.134], [-5.954, 6.882, 16.048], [-1.914, 2.398, 16.709], [-3.938, 8.428, 16.577], [0.052, 6.483, 16.612], [-5.928, 4.432, 16.734], [-0.428, 0.435, 17.121], [-2.439, 6.48, 17.097], [-0.865, 4.417, 17.613], [-2.902, 10.384, 17.579], [2.629, 6.377, 18.1], [-3.351, 4.411, 18.117], [0.642, 2.442, 18.069], [-1.382, 8.452, 18.06], [-5.387, 7.942, 18.553], [-3.394, 1.934, 18.627], [0.595, 7.34, 19.018], [-5.391, 5.372, 19.054], [-1.398, 0.849, 19.514], [-3.378, 6.867, 19.497], [0.604, 4.872, 19.562], [-5.435, 2.894, 19.511], [-3.923, 10.914, 20.04], [-1.899, 4.89, 20.093], [-0.338, 2.802, 20.501], [-2.317, 8.817, 20.467], [-4.839, 8.83, 20.937], [-2.83, 2.8, 21.012], [-6.855, 4.853, 20.998], [-0.83, 6.87, 20.999], [-4.83, 6.371, 21.465], [1.162, 8.371, 21.506], [1.16, 5.766, 21.943], [-4.851, 3.761, 21.905]]}}, {"contact_face": "(001)", "contact_strains_percent": [3.9, -3.6], "area_angstrom2": 96.5, "formula": "As42Ga48Pd51Si40", "electron_barrier_eV": 0.78, "hole_barrier_eV": 0.44, "interface_energy_J_per_m2": 0.85, "rough_electron_barriers_at_the_semiconductors_upper_and_lower_faces_from_the_field_in_its_middle_eV": [0.71, 0.85], "k_mesh": [4, 4, 1], "largest_force_eV_per_angstrom": 0.072, "relaxation_settled": true, "thickest_mixed_layer_angstrom": 1.0, "contact_atoms": 91, "contact_atoms_over_3.6_angstrom_from_the_semiconductors": 54, "structure_from_the_learned_potential": {"lattice_angstrom": [[4.01, 8.019, 0.0], [-8.019, 8.019, 0.0], [-2.044, -1.341, 35.099]], "species": ["Pd", "Pd", "Pd", "Pd", "Pd", "Si", "Si", "Si", "Si", "Si", "Si", "Si", "Si", "Si", "Si", "Pd", "Pd", "Pd", "Pd", "Pd", "Pd", "Pd", "Pd", "Pd", "Pd", "Ga", "Ga", "Ga", "Ga", "Ga", "Ga", "As", "As", "As", "As", "As", "As", "Ga", "Ga", "Ga", "Ga", "Ga", "Ga", "As", "As", "As", "As", "As", "As", "Ga", "Ga", "Ga", "Ga", "Ga", "Ga", "As", "As", "As", "As", "As", "As", "Ga", "Ga", "Ga", "Ga", "Ga", "Ga", "As", "As", "As", "As", "As", "As", "Ga", "Ga", "Ga", "Ga", "Ga", "Ga", "As", "As", "As", "As", "As", "As", "Ga", "Ga", "Ga", "Ga", "Ga", "Ga", "As", "As", "As", "As", "As", "As", "Ga", "Ga", "Ga", "Ga", "Ga", "Ga", "As", "As", "As", "As", "As", "As", "Ga", "Pd", "Ga", "Ga", "Ga", "Ga", "Ga", "Pd", "Pd", "Pd", "Pd", "Pd", "Pd", "Pd", "Pd", "Pd", "Pd", "Si", "Si", "Si", "Si", "Si", "Si", "Si", "Si", "Si", "Si", "Pd", "Pd", "Pd", "Pd", "Pd", "Pd", "Pd", "Pd", "Pd", "Pd", "Si", "Si", "Si", "Si", "Si", "Si", "Si", "Si", "Si", "Si", "Pd", "Pd", "Pd", "Pd", "Pd", "Pd", "Pd", "Pd", "Pd", "Pd", "Si", "Si", "Si", "Si", "Si", "Si", "Si", "Si", "Si", "Si", "Pd", "Pd", "Pd", "Pd", "Pd"], "cartesian_positions_angstrom": [[-3.926, 5.964, -14.168], [-0.604, 7.613, -14.064], [2.568, 9.188, -14.057], [-3.148, 12.373, -14.015], [-6.296, 10.796, -14.026], [-0.706, 11.696, -13.371], [-1.486, 5.222, -13.371], [-7.145, 8.457, -13.267], [-3.936, 10.035, -13.259], [1.769, 6.785, -13.122], [-2.204, 2.784, -12.449], [-4.671, 7.582, -12.429], [0.927, 4.359, -12.291], [-1.368, 9.136, -12.287], [-3.907, 13.934, -12.152], [-2.418, 6.858, -11.992], [-1.493, 13.355, -11.888], [0.97, 8.534, -11.771], [-4.79, 11.627, -11.716], [0.073, 2.09, -11.731], [-0.191, 10.928, -11.138], [-6.62, 7.712, -11.035], [-1.173, 4.49, -11.047], [-3.449, 9.187, -11.022], [1.937, 5.941, -10.711], [-2.603, 11.497, -10.548], [-0.412, 6.909, -10.449], [-6.06, 10.111, -10.01], [-1.706, 1.851, -9.916], [-2.924, 5.989, -9.623], [-5.371, 6.016, -9.442], [-2.021, 8.213, -8.711], [1.981, 4.18, -8.689], [2.099, 7.774, -8.687], [-1.999, 3.897, -8.513], [-6.0, 8.16, -8.422], [-2.053, 12.043, -8.259], [0.042, 8.011, -7.238], [0.054, 4.038, -7.128], [-3.901, 8.02, -7.08], [3.974, 7.997, -7.071], [-4.167, 12.054, -7.074], [-3.97, 3.916, -7.001], [-0.003, 2.021, -5.695], [-0.008, 6.039, -5.716], [0.023, 9.929, -5.663], [-3.992, 5.995, -5.679], [-4.019, 10.034, -5.668], [-4.024, 14.034, -5.644], [-6.015, 6.015, -4.253], [-6.015, 10.024, -4.253], [2.005, 6.015, -4.253], [-2.005, 2.005, -4.253], [-2.005, 6.015, -4.253], [-2.005, 10.024, -4.253], [-6.015, 8.019, -2.835], [2.005, 4.01, -2.835], [2.005, 8.019, -2.835], [-2.005, 4.01, -2.835], [-2.005, 8.019, -2.835], [-2.005, 12.029, -2.835], [-4.01, 4.01, -1.418], [-4.01, 8.019, -1.418], [-4.01, 12.029, -1.418], [0.0, 0.0, -1.418], [0.0, 4.01, -1.418], [0.0, 8.019, -1.418], [-4.01, 6.015, 0.0], [-4.01, 10.024, 0.0], [-4.01, 14.034, 0.0], [0.0, 2.005, 0.0], [0.0, 6.015, 0.0], [0.0, 10.024, 0.0], [-2.005, 2.005, 1.418], [-2.005, 6.015, 1.418], [-2.005, 10.024, 1.418], [-6.015, 6.015, 1.418], [-6.015, 10.024, 1.418], [2.005, 6.015, 1.418], [-2.005, 4.01, 2.835], [-2.005, 8.019, 2.835], [-2.005, 12.029, 2.835], [-6.015, 8.019, 2.835], [2.005, 4.01, 2.835], [2.005, 8.019, 2.835], [0.0, 0.0, 4.253], [0.0, 4.01, 4.253], [0.0, 8.019, 4.253], [-4.01, 4.01, 4.253], [-4.01, 8.019, 4.253], [-4.01, 12.029, 4.253], [0.012, 1.99, 5.63], [0.046, 6.035, 5.658], [-0.044, 10.014, 5.693], [-4.012, 6.016, 5.695], [-3.974, 10.012, 5.674], [-3.99, 14.05, 5.724], [2.022, 9.983, 7.006], [-5.998, 9.93, 7.024], [-1.953, 6.073, 7.035], [2.011, 6.092, 7.142], [-1.982, 13.939, 7.178], [-2.034, 10.076, 7.208], [-2.138, 4.004, 8.303], [1.718, 3.971, 8.381], [-5.84, 8.009, 8.585], [-1.894, 7.979, 8.626], [2.015, 8.13, 8.618], [-2.296, 12.026, 8.759], [-0.081, 11.597, 9.635], [-4.712, 10.163, 9.72], [-0.354, 3.69, 9.841], [-3.822, 15.849, 9.97], [-0.043, 9.062, 10.057], [-3.738, 7.842, 10.293], [2.307, 4.59, 10.673], [-1.246, 7.06, 11.203], [-3.32, 12.014, 11.242], [2.2, 8.768, 11.271], [1.045, 2.199, 11.34], [-4.298, 5.546, 11.333], [-2.26, 9.57, 11.911], [0.742, 11.087, 11.98], [-4.609, 14.42, 11.96], [-5.704, 7.858, 12.008], [0.124, 4.77, 12.014], [-4.628, 10.103, 12.257], [0.94, 7.028, 12.42], [-2.26, 5.282, 12.482], [-1.433, 11.856, 12.645], [0.091, 0.596, 12.747], [-1.539, 7.92, 13.442], [-3.895, 12.712, 13.482], [1.657, 9.511, 13.529], [0.859, 3.137, 13.569], [-4.784, 6.339, 13.586], [-3.907, 8.678, 14.196], [1.772, 5.487, 14.228], [-1.521, 3.825, 14.255], [-0.726, 10.233, 14.313], [-3.133, 15.036, 14.361], [-1.898, 12.651, 15.006], [-0.316, 1.434, 15.018], [-2.693, 6.262, 14.896], [-5.101, 11.062, 14.895], [0.475, 7.834, 14.901], [-3.534, 3.898, 15.666], [-5.913, 8.716, 15.656], [-0.303, 5.488, 15.617], [-2.763, 10.299, 15.658], [2.846, 7.104, 15.697], [-0.293, 9.419, 16.609], [-2.698, 14.236, 16.664], [-1.1, 3.044, 16.612], [-3.5, 7.84, 16.555], [2.109, 4.616, 16.556], [2.054, 8.685, 17.309], [-4.292, 5.504, 17.288], [-6.726, 10.3, 17.289], [-1.121, 7.082, 17.262], [-3.562, 11.887, 17.295], [0.894, 11.11, 18.034], [-5.513, 7.898, 18.034], [0.094, 4.689, 18.019], [-2.347, 9.481, 18.018], [-4.772, 14.291, 18.044], [-1.497, 11.84, 18.656], [0.1, 0.62, 18.713], [-2.27, 5.428, 18.72], [-4.719, 10.234, 18.749], [0.896, 7.007, 18.736], [1.687, 9.521, 19.664], [-4.715, 6.302, 19.669], [0.86, 3.077, 19.652], [-1.517, 7.898, 19.635], [-4.017, 12.689, 19.672], [-0.706, 10.243, 20.309], [-3.136, 15.073, 20.357], [-1.455, 3.866, 20.402], [-3.922, 8.648, 20.411], [1.672, 5.42, 20.431]]}, "structure_relaxed_in_r2scan": {"lattice_angstrom": [[4.01, 8.019, 0.0], [-8.019, 8.019, 0.0], [-2.029, -1.343, 35.105]], "species": ["Pd", "Pd", "Pd", "Pd", "Pd", "Si", "Si", "Si", "Si", "Si", "Si", "Si", "Si", "Si", "Si", "Pd", "Pd", "Pd", "Pd", "Pd", "Pd", "Pd", "Pd", "Pd", "Pd", "Ga", "Ga", "Ga", "Ga", "Ga", "Ga", "As", "As", "As", "As", "As", "As", "Ga", "Ga", "Ga", "Ga", "Ga", "Ga", "As", "As", "As", "As", "As", "As", "Ga", "Ga", "Ga", "Ga", "Ga", "Ga", "As", "As", "As", "As", "As", "As", "Ga", "Ga", "Ga", "Ga", "Ga", "Ga", "As", "As", "As", "As", "As", "As", "Ga", "Ga", "Ga", "Ga", "Ga", "Ga", "As", "As", "As", "As", "As", "As", "Ga", "Ga", "Ga", "Ga", "Ga", "Ga", "As", "As", "As", "As", "As", "As", "Ga", "Ga", "Ga", "Ga", "Ga", "Ga", "As", "As", "As", "As", "As", "As", "Ga", "Pd", "Ga", "Ga", "Ga", "Ga", "Ga", "Pd", "Pd", "Pd", "Pd", "Pd", "Pd", "Pd", "Pd", "Pd", "Pd", "Si", "Si", "Si", "Si", "Si", "Si", "Si", "Si", "Si", "Si", "Pd", "Pd", "Pd", "Pd", "Pd", "Pd", "Pd", "Pd", "Pd", "Pd", "Si", "Si", "Si", "Si", "Si", "Si", "Si", "Si", "Si", "Si", "Pd", "Pd", "Pd", "Pd", "Pd", "Pd", "Pd", "Pd", "Pd", "Pd", "Si", "Si", "Si", "Si", "Si", "Si", "Si", "Si", "Si", "Si", "Pd", "Pd", "Pd", "Pd", "Pd"], "cartesian_positions_angstrom": [[-3.938, 5.983, -14.21], [-0.651, 7.621, -14.09], [2.57, 9.201, -14.082], [-3.157, 12.396, -14.049], [-6.305, 10.818, -14.05], [-0.711, 11.692, -13.36], [-1.531, 5.215, -13.387], [-7.163, 8.467, -13.265], [-3.96, 10.064, -13.285], [1.781, 6.773, -13.124], [-2.18, 2.766, -12.417], [-4.694, 7.559, -12.431], [0.952, 4.349, -12.263], [-1.365, 9.079, -12.237], [-3.91, 13.916, -12.102], [-2.454, 6.818, -12.001], [-1.49, 13.346, -11.893], [0.987, 8.51, -11.792], [-4.779, 11.632, -11.72], [0.091, 2.09, -11.718], [-0.186, 10.885, -11.147], [-6.636, 7.705, -11.04], [-1.148, 4.502, -11.058], [-3.51, 9.176, -11.08], [1.924, 5.953, -10.663], [-2.567, 11.426, -10.539], [-0.435, 6.928, -10.443], [-5.997, 10.071, -9.995], [-1.715, 1.878, -9.908], [-2.87, 6.023, -9.584], [-5.352, 6.038, -9.451], [-2.007, 8.246, -8.658], [1.985, 4.154, -8.701], [2.095, 7.798, -8.68], [-1.988, 3.907, -8.49], [-6.008, 8.161, -8.393], [-2.043, 12.067, -8.267], [0.046, 8.01, -7.219], [0.067, 4.033, -7.133], [-3.901, 8.033, -7.063], [3.969, 7.986, -7.069], [-4.162, 12.065, -7.089], [-3.972, 3.921, -7.003], [-0.002, 2.016, -5.691], [-0.003, 6.035, -5.702], [0.022, 9.934, -5.656], [-3.995, 6.0, -5.672], [-4.023, 10.048, -5.661], [-4.023, 14.03, -5.635], [-6.015, 6.015, -4.253], [-6.015, 10.024, -4.253], [2.005, 6.015, -4.253], [-2.005, 2.005, -4.253], [-2.005, 6.015, -4.253], [-2.005, 10.024, -4.253], [-6.015, 8.019, -2.835], [2.005, 4.01, -2.835], [2.005, 8.019, -2.835], [-2.005, 4.01, -2.835], [-2.005, 8.019, -2.835], [-2.005, 12.029, -2.835], [-4.01, 4.01, -1.418], [-4.01, 8.019, -1.418], [-4.01, 12.029, -1.418], [0.0, 0.0, -1.418], [0.0, 4.01, -1.418], [0.0, 8.019, -1.418], [-4.01, 6.015, 0.0], [-4.01, 10.024, 0.0], [-4.01, 14.034, 0.0], [0.0, 2.005, 0.0], [0.0, 6.015, 0.0], [0.0, 10.024, 0.0], [-2.005, 2.005, 1.418], [-2.005, 6.015, 1.418], [-2.005, 10.024, 1.418], [-6.015, 6.015, 1.418], [-6.015, 10.024, 1.418], [2.005, 6.015, 1.418], [-2.005, 4.01, 2.835], [-2.005, 8.019, 2.835], [-2.005, 12.029, 2.835], [-6.015, 8.019, 2.835], [2.005, 4.01, 2.835], [2.005, 8.019, 2.835], [0.0, 0.0, 4.253], [0.0, 4.01, 4.253], [0.0, 8.019, 4.253], [-4.01, 4.01, 4.253], [-4.01, 8.019, 4.253], [-4.01, 12.029, 4.253], [0.015, 1.989, 5.627], [0.056, 6.032, 5.655], [-0.046, 10.014, 5.69], [-4.004, 6.014, 5.686], [-3.974, 10.011, 5.672], [-3.984, 14.051, 5.721], [2.022, 9.973, 7.005], [-5.996, 9.913, 7.022], [-1.944, 6.07, 7.032], [2.021, 6.077, 7.148], [-1.972, 13.925, 7.171], [-2.036, 10.063, 7.216], [-2.123, 4.001, 8.293], [1.724, 3.959, 8.36], [-5.814, 7.992, 8.573], [-1.856, 7.977, 8.614], [2.064, 8.114, 8.604], [-2.286, 12.007, 8.746], [-0.061, 11.644, 9.658], [-4.644, 10.174, 9.663], [-0.329, 3.736, 9.826], [-3.795, 15.861, 9.971], [-0.056, 9.052, 10.087], [-3.748, 7.86, 10.286], [2.307, 4.583, 10.654], [-1.302, 7.046, 11.2], [-3.348, 11.995, 11.238], [2.191, 8.763, 11.222], [1.101, 2.204, 11.308], [-4.268, 5.564, 11.334], [-2.228, 9.591, 11.907], [0.71, 11.067, 11.994], [-4.62, 14.413, 11.971], [-5.725, 7.83, 12.035], [0.14, 4.765, 12.003], [-4.614, 10.044, 12.221], [0.909, 7.023, 12.398], [-2.233, 5.217, 12.427], [-1.448, 11.878, 12.645], [0.092, 0.6, 12.704], [-1.548, 7.944, 13.44], [-3.894, 12.72, 13.486], [1.663, 9.484, 13.5], [0.888, 3.12, 13.544], [-4.795, 6.336, 13.596], [-3.927, 8.69, 14.221], [1.736, 5.483, 14.253], [-1.527, 3.824, 14.254], [-0.718, 10.254, 14.332], [-3.147, 15.042, 14.374], [-1.909, 12.66, 15.033], [-0.315, 1.441, 14.991], [-2.687, 6.272, 14.885], [-5.102, 11.082, 14.905], [0.459, 7.84, 14.896], [-3.533, 3.924, 15.66], [-5.925, 8.724, 15.652], [-0.32, 5.496, 15.611], [-2.771, 10.299, 15.65], [2.836, 7.106, 15.685], [-0.294, 9.411, 16.613], [-2.712, 14.231, 16.674], [-1.111, 3.022, 16.614], [-3.504, 7.834, 16.566], [2.114, 4.614, 16.569], [2.051, 8.686, 17.295], [-4.303, 5.508, 17.298], [-6.75, 10.298, 17.282], [-1.126, 7.086, 17.256], [-3.571, 11.887, 17.291], [0.882, 11.105, 18.03], [-5.54, 7.897, 18.038], [0.075, 4.688, 18.009], [-2.338, 9.485, 18.016], [-4.781, 14.296, 18.05], [-1.506, 11.824, 18.641], [0.086, 0.619, 18.701], [-2.265, 5.422, 18.708], [-4.716, 10.224, 18.731], [0.899, 6.998, 18.719], [1.68, 9.536, 19.665], [-4.728, 6.336, 19.675], [0.856, 3.103, 19.654], [-1.519, 7.896, 19.637], [-4.016, 12.69, 19.658], [-0.711, 10.243, 20.311], [-3.159, 15.081, 20.359], [-1.468, 3.876, 20.426], [-3.916, 8.664, 20.414], [1.681, 5.432, 20.431]]}}], "notes_on_the_results": {"notes": ["the search could add or remove atoms at the chemical potentials given, as if from a reservoir, and the interface energy includes what that gained; had the two crystals been their only source, with pure elements left over, the same cells would give 1.45 J/m², or less if those elements reacted in turn", "the calculated gap is 0.2 to 0.4 eV narrower than the measured one"]}, "run_times": ["structure search with the learned potential PET-MAD, 5 runs (153 to 200 atoms): 603 to 1,657 s each on 16 vCPUs (AMD EPYC, Intel Xeon).", "r²SCAN relaxation in our DFT code, 4 runs (153 to 200 atoms): 163 to 835 s each on 16 vCPUs (AMD EPYC).", "r²SCAN single point in our DFT code (183 atoms): 724 s on 60 vCPUs (Intel Xeon).", "r²SCAN single point in our DFT code, 3 runs (153 to 200 atoms): 202 to 514 s each on 60 vCPUs (AMD EPYC, Intel Xeon)."]}